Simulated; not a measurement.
{"formula": "Te4O9", "space_group": "R-3", "property": "point defect", "of": {"defect": "N on O's site", "site": ["O", "18f", 0.0303, 0.7713, 0.5461]}, "method": {"name": "r²SCAN+rVV10 supercell at one k-point, searched from several starting structures in PBEsol, corrected for its size, and set against HSE06's band edges", "program": "VASP 6.6.1, with our DFT code for the band edges and the permittivity, and pydefect 0.10.1 for the correction", "known_error": "Twenty-four acceptors' levels were 0.26 eV from measured ones on average, and mostly too deep; formation energies were 0.5 eV off for Schottky and Frenkel pairs, nearly all in halides, and a like calculation of neutral oxygen vacancies was 0.8 eV off."}, "notes": ["Charges from +3 to −1 were calculated, in a supercell of 104 atoms whose images lie 11.8 Å apart. There, at one mean-value k-point, away from Γ, VASP relaxed 17 defect structures with PBEsol, and then, with r²SCAN+rVV10, the best at each charge that the defect held. A relaxation stops, often at its first step in the second functional, once it is predicted to gain under 4 meV more in the first or 8 meV in the second, and that gain is counted. One that runs out of steps may have up to 50 meV left. The size correction (after Kumagai and Oba) uses a static permittivity of 7 to 22 by axis. Of three sites it is on the one that is lowest at a charge of −1, by 0.19 and 0.29 eV in PBEsol. Its other charges were started only there, and on another site its levels may differ.", "The remaining notes are on the crystal's structure and ground state.", "The gap in r²SCAN+rVV10 is typically 20 to 30% too narrow, by our tests."], "caution": "Some of these results are doubtful; see the notes after them.", "values": {"host_band_gap_eV": 3.57, "stable_charges": [3, 2, 1, -1], "further_charges_may_be_stable": true, "transition_levels": [{"charges": "+3/+2", "above_valence_band_eV": 0.76, "below_conduction_band_eV": 2.82}, {"charges": "+2/+1", "above_valence_band_eV": 1.32, "below_conduction_band_eV": 2.25}, {"charges": "+1/-1", "above_valence_band_eV": 1.47, "below_conduction_band_eV": 2.1}], "formation_energy_with_fermi_level_at_valence_band_top_eV": {"+3": 1.16, "+2": 1.91, "+1": 3.23, "0": 4.72, "-1": 6.18}, "formation_energy_with_fermi_level_in_mid_gap_eV": 4.39, "growth_for_these_energies": {"chemical_potentials_from_elements_at_0_K_eV": {"N": -1.03, "O": -0.81}, "in_equilibrium_with": ["N₂ gas at 1000 K and 1 bar", "solid TeO₂ from the Materials Project"]}, "unpaired_electrons": {"+3": 0, "+2": 1, "+1": 0, "-1": 0}, "capture_of_a_carrier": {"charge_before": 0, "captures": "electron", "zero_phonon_line_eV": 2.12, "relaxation_energy_eV": 1.05, "mean_phonon_energy_meV": 47, "huang_rhys_factor": 22.4, "classical_barrier_to_nonradiative_capture_eV": 0.27, "emission_peak_if_radiative_eV": 1.06, "emission_width_at_300_K_eV": 0.62}}, "structure": {"cell": {"a": 9.327, "c": 14.463}, "sites": [["Te", "6c", 0, 0, 0.1817], ["Te", "18f", 0.0214, 0.2847, 0.5808], ["O", "18f", 0.0187, 0.1736, 0.2593], ["O", "18f", 0.0303, 0.7713, 0.5461], ["O", "18f", 0.0328, 0.1795, 0.9004]], "relaxed_in": "r²SCAN+rVV10", "starting_structure": "a measured one from the Crystallography Open Database"}, "ground_state": {"method": "r²SCAN+rVV10", "program": "our DFT code", "energy_above_hull_meV_per_atom": 0, "magnetic_order": "none"}, "notes_on_the_results": {"notes": ["Aligned by the mean electrostatic potential, HSE06's valence-band top lies 0.53 eV below r²SCAN+rVV10's, and its conduction-band bottom 0.28 eV above r²SCAN+rVV10's, whose gap is 2.76 eV with the supercell's settings. These values leave out spin–orbit coupling, which hardly changes the ground state's gap. Unless it is said below, a deep level stays put while those edges move, so its depth changes by that edge's shift.", "The level (+1/−1) takes more than one electron at once, but there the charge 0 lies 0.01 eV higher, so near that a negative U isn't shown.", "At a charge of −1, it has 2 Te at 1.95 to 2.03 Å, where O had 2 Te at 1.90 to 2.12 Å. At a charge of +1, it has 1 O at 1.49 Å and 2 Te at 1.99 to 2.23 Å, where O had 2 Te at 1.90 to 2.12 Å, and one O atom has moved 1.7 Å towards the defect's site. At a charge of +2, with one unpaired electron and 60% of the atoms' spin on one N, it has 1 O at 1.34 Å and 1 Te at 2.08 Å, where O had 2 Te at 1.90 to 2.12 Å, and lies 0.6 Å off the site, and one O atom has moved 1.3 Å towards the defect's site. At a charge of +3, it has 1 O at 1.24 Å, where O had 2 Te at 1.90 to 2.12 Å, and lies 0.8 Å off the site, and one O atom has moved 1.2 Å towards the defect's site.", "By these energies the crystal can't form from O₂ at 1000 K and 1 bar (−1.10 eV for O), so the growth that needs the least of that gas is taken, whether or not it is the best.", "At a charge of 0 the defect can capture an electron from the conduction-band bottom, which frees 2.12 eV. The atoms then move, by 3.1 amu^½ Å in mass-weighted distance, and give 1.05 eV to phonons, so the emission peaks at 1.06 eV. Of that relaxation, 0.26 eV is the correction for the cell's size, mostly for the ions' polarisation beyond it. The motion and its forces are only those within the cell. By the forces that set off that motion, the phonons' mean energy is 47 meV, and so the Huang–Rhys factor is 22. That makes the band 0.52 eV wide at half its height in the cold, and 0.62 eV at 300 K. The two states' parabolas cross 0.27 eV up, which is the classical barrier to capture without light. Any error in HSE06's gap passes into these energies. This capture is at the level (0/−1), 1.46 eV above the valence-band top and 2.12 eV below the conduction-band bottom. That isn't among the levels above, since the state at a charge of 0 misses being stable by 0.01 eV where it comes nearest. In that state, with one unpaired electron and 75% of the atoms' spin on one N, it has 2 Te at 2.02 to 2.20 Å, where O had 2 Te at 1.90 to 2.12 Å. Stiff modes rule the phonons' mean energy, so the Huang–Rhys factor is a lower bound. The electron is taken from its band's edge, though by this method it first traps itself in this crystal, by 0.45 eV, which would lower the zero-phonon line by as much. In our tests in GaN, this method's emission peaks were 0.15 to 0.9 eV too low.", "Only the nearest neighbours are listed, so longer bonds may be left out. HSE06 often makes so wide a gap too narrow, by a few tenths of an eV or, in the widest, by over 2 eV, so levels may lie further from one edge or both than is given, and one just inside the true gap may be missed. The edges' error also passes into the formation energies of charged states, and of those with a shallow or localised carrier."]}, "run_times": {"this_property": ["Our DFT code, r²SCAN single point (26 atoms, 32 k-points): 16 s on 4 vCPUs (Intel Xeon).", "Our DFT code, r²SCAN single point (26 atoms, 5×5×5 k-mesh): 8 s on 16 vCPUs (Intel Xeon).", "Our DFT code, r²SCAN single point with band energies, 3 runs (26 atoms, 32 k-points): from 12 s (bands at 15 k-points) to 16 s (bands at 48 k-points) on 16 vCPUs (AMD EPYC), summing to 43 s.", "Our DFT code, r²SCAN single point with band energies (26 atoms, 50 k-points, bands at 4 k-points): 10 s on 4 vCPUs (AMD EPYC).", "Our DFT code, HSE06 single point with band energies (26 atoms, 32 k-points, bands at 1 k-point): 55 s on 16 vCPUs (AMD EPYC).", "Our DFT code, r²SCAN DFPT Γ-point phonons, permittivity and Born charges with their ground state (26 atoms, 50 k-points, 72-point k-mesh for the field's response in a reduced basis): 12 min on 16 vCPUs (AMD EPYC).", "pydefect, finite-size charge corrections, 20 runs: 1 to 3 s each on 4 vCPUs, summing to 42 s.", "Its runs, timed or not, include those on the perfect crystal, and any on an element, but not those behind its hull of competing phases."]}}